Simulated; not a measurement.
{"series": "Capture at the levels of Fe_Ga–H_i in β-Ga₂O₃", "what_changes": "the charge", "about": "These values are gathered from the members' own records, and the series may have further members that aren't given here. A pair of members is compared in the methods that have both. The methods disagree on it if two put it in opposite orders, each by more than any stated margin, and it's otherwise too close to tell if one is within that margin. Signs are counted likewise. A percentage is null where the mean size is within the margin. Agreement between methods doesn't show that they're right.", "quantities": [{"quantity": "the level above the valence band, in eV", "methods_and_checks": ["DFT, in supercells of 120 to 224 sites, with the screened hybrid HSE06, r²SCAN with 1/ε∞ of exact exchange (DD-r²SCAN), the middle-range hybrid HISS and plain r²SCAN. Each has its own band edges and its own curves, along the line between the two charges' minima. A small v is a vacancy. HSE06's levels passed their lab check, missing 55 measured ones, mostly in Si, Ge and GaN, by 0.13 eV on average (10% of the gap), while HISS's and r²SCAN's failed it. HSE06's differences within a host missed by 0.14 eV, nearly their own mean size, its only three in oxides were about 0.4 eV too shallow, and no gate oxide or silicon nitride was checked."], "members": [{"member": "(+2/+1)", "note": "It lies on site 2 of Ga's 2 kinds (6 O at a mean 2.00 Å in the crystal). Its own record has further notes.", "HSE06": 0.32, "DD-r²SCAN": 0.55, "HISS": 0.45, "r²SCAN": 0.16}, {"member": "(+1/0)", "note": "It lies on site 2 of Ga's 2 kinds (6 O at a mean 2.00 Å in the crystal). Its own record has further notes.", "HSE06": 3.05, "DD-r²SCAN": 3.86, "HISS": 3.37, "r²SCAN": 2.51}], "agreement": {"margin": 0.03, "all methods": {"on_each_member's_sign": {"disagree": 0}, "on_each_pair's_order": {"disagree": 0}}, "DD-r²SCAN against HSE06": {"on_each_member's_sign": {"disagree": 0}, "on_each_pair's_order": {"disagree": 0}, "mean_difference": 0.52, "mean_absolute_difference_as_percent_of_the_mean_size": 30.9, "mean_absolute_difference_in_changes_between_members_as_percent_of_their_mean_size": 21.2}, "HISS against HSE06": {"on_each_member's_sign": {"disagree": 0}, "on_each_pair's_order": {"disagree": 0}, "mean_difference": 0.225, "mean_absolute_difference_as_percent_of_the_mean_size": 13.4, "mean_absolute_difference_in_changes_between_members_as_percent_of_their_mean_size": 7.0}, "r²SCAN against HSE06": {"on_each_member's_sign": {"disagree": 0}, "on_each_pair's_order": {"disagree": 0}, "mean_difference": -0.35, "mean_absolute_difference_as_percent_of_the_mean_size": 20.8, "mean_absolute_difference_in_changes_between_members_as_percent_of_their_mean_size": 13.9}}}, {"quantity": "the mean of the two charges' relaxation energies, in eV", "methods_and_checks": ["DFT, in supercells of 120 to 224 sites, with the screened hybrid HSE06, r²SCAN with 1/ε∞ of exact exchange (DD-r²SCAN), the middle-range hybrid HISS and plain r²SCAN. Each has its own band edges and its own curves, along the line between the two charges' minima. A small v is a vacancy. These missed their lab check: 20 in HSE06, mostly in GaN, were too large by 0.17 eV on average (53% of their mean), as an offset and not a factor, though changes within a host were good to 28%."], "members": [{"member": "(+2/+1)", "note": "It lies on site 2 of Ga's 2 kinds (6 O at a mean 2.00 Å in the crystal). Its own record has further notes. HSE06's, DD-r²SCAN's and r²SCAN's rest on an extended curve.", "HSE06": 1.1, "DD-r²SCAN": 1.06, "r²SCAN": 1.02}, {"member": "(+1/0)", "note": "It lies on site 2 of Ga's 2 kinds (6 O at a mean 2.00 Å in the crystal). Its own record has further notes. r²SCAN's rests on an extended curve.", "HSE06": 0.99, "DD-r²SCAN": 1.06, "HISS": 1.09, "r²SCAN": 0.83}]}, {"quantity": "the classical barrier to capturing an electron, in eV, where the level is in the gap and the curves give one under 2.5", "methods_and_checks": ["DFT, in supercells of 120 to 224 sites, with the screened hybrid HSE06, r²SCAN with 1/ε∞ of exact exchange (DD-r²SCAN), the middle-range hybrid HISS and plain r²SCAN. Each has its own band edges and its own curves, along the line between the two charges' minima. A small v is a vacancy. These missed their lab check: half of 16 in HSE06 were 0.12 to 2.3 eV where the measured activation energy is under 0.09, so a high one doesn't show that the real capture is slow."], "members": [{"member": "(+2/+1)", "note": "It lies on site 2 of Ga's 2 kinds (6 O at a mean 2.00 Å in the crystal). Its own record has further notes."}, {"member": "(+1/0)", "note": "It lies on site 2 of Ga's 2 kinds (6 O at a mean 2.00 Å in the crystal). Its own record has further notes. r²SCAN's rests on an extended curve.", "HSE06": 0.01, "r²SCAN": 0.02}]}, {"quantity": "the classical barrier to capturing a hole, in eV, where the level is in the gap and the curves give one under 2.5", "methods_and_checks": ["DFT, in supercells of 120 to 224 sites, with the screened hybrid HSE06, r²SCAN with 1/ε∞ of exact exchange (DD-r²SCAN), the middle-range hybrid HISS and plain r²SCAN. Each has its own band edges and its own curves, along the line between the two charges' minima. A small v is a vacancy. These missed their lab check: half of 16 in HSE06 were 0.12 to 2.3 eV where the measured activation energy is under 0.09, so a high one doesn't show that the real capture is slow."], "members": [{"member": "(+2/+1)", "note": "It lies on site 2 of Ga's 2 kinds (6 O at a mean 2.00 Å in the crystal). Its own record has further notes. DD-r²SCAN's and r²SCAN's rest on an extended curve.", "DD-r²SCAN": 0.05}, {"member": "(+1/0)", "note": "It lies on site 2 of Ga's 2 kinds (6 O at a mean 2.00 Å in the crystal). Its own record has further notes."}]}]}